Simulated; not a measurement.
{"formula": "Ba3YZr2O9", "space_group": "P-3m1", "property": "relaxed structure and formation energy", "method": {"name": "r²SCAN", "program": "dft", "known_error": "On oxides and halides in our tests, it missed measured formation enthalpies by 0.07 eV per atom and volumes by 1% on average. Its competing phases and elements may have used any of our builds. Put on one zero, their energies agreed within 0.13 meV per atom in nine of ten, but about one magnetic run in fifty ended in another state."}, "notes": ["A learned potential took the relaxation's first steps, and DFT finished it. No distortion of lower symmetry was looked for, except any that an order of spins or orbitals brings, so the crystal may be unstable against one.", "The hull is built from a list of measured and predicted phases of these elements, in the same method. Most of those were relaxed by a learned potential and then loosely by DFT, which in a few left the potential's cell as it was.", "In our tests the cohesive energies of 22 transition metals missed by 0.4 eV per atom on average, and a compound carries its elements' errors in proportion.", "The states at the Fermi level are averaged over about 0.1 eV.", "A label such as Ba1 counts that element's sites, in the structure's order.", "The formation energy is relative to bcc Ba, hcp Y (ferromagnetic in r²SCAN, unlike the real metal; the moments lower that metal by about 40 meV per Y atom), ω-Zr (lower in r²SCAN than its usual form) and O₂ molecules.", "Our list of phases has no other structure of this formula, so none was compared.", "r²SCAN can give a metal moments that are too large, or that the real one lacks, and can choose the wrong order."], "caution": "Some of these results are doubtful; see the notes after them.", "structure": {"cell": {"a": 6.046, "c": 7.419}, "sites": [["Ba", "1a", 0, 0, 0], ["Ba", "2d", "1/3", "2/3", 0.3339], ["Y", "1b", 0, 0, 0.5], ["Zr", "2d", "1/3", "2/3", 0.8361], ["O", "3e", 0.5, 0, 0], ["O", "6i", 0.1722, 0.8278, 0.6758]], "relaxed_in": "r²SCAN", "before_relaxation": {"source": "a calculated one from the Alexandria database", "space_group": "P-3m1", "cell": {"a": 6.117, "c": 7.503}, "sites": [["Ba", "1a", 0, 0, 0], ["Ba", "2d", "1/3", "2/3", 0.3329], ["Y", "1b", 0, 0, 0.5], ["Zr", "2d", "1/3", "2/3", 0.8354], ["O", "3e", 0.5, 0, 0], ["O", "6i", 0.1718, 0.8282, 0.6754]]}}, "values": {"formation_energy_eV_per_atom": -3.383, "energy_above_hull_meV_per_atom": 60, "cohesive_energy_eV_per_atom": 6.53, "band_gap_eV": 0.0, "states_at_fermi_level_per_eV_per_atom": 0.38, "unenhanced_sommerfeld_coefficient_mJ_per_K2_per_mol_of_atoms": 0.89, "density_g_per_cm3": 5.85, "volume_Å3_per_atom": 15.66, "magnetic_order": "ferromagnetic", "kind_of_order_is_decided_in_this_method": false, "net_moment_μB_per_formula_unit": 1.0, "dimensions_of_bonding": 3, "is_polar": false, "nearest_neighbours_Å": {"Zr–O": 2.06, "Y–O": 2.23, "Ba–O": 3.01}, "neighbours": {"Ba1": "12 O (6 at 3.01 and 6 at 3.02 Å) [BaO₁₂ cuboctahedron]", "Ba2": "12 O (6 at 3.02, 3 at 3.03 and 3 at 3.05 Å) [BaO₁₂ cuboctahedron]", "Y": "6 O at 2.23 Å [YO₆ octahedron]", "Zr": "6 O (3 at 2.06 and 3 at 2.13 Å) [ZrO₆ octahedron]", "O1": "2 Zr at 2.13 Å (180° apart) and 4 Ba (2 at 3.02 and 2 at 3.03 Å)", "O2": "1 Zr at 2.06 Å, 1 Y at 2.23 Å and 4 Ba (1 at 3.01, 2 at 3.02 and 1 at 3.05 Å)"}, "shortest_distances_of_other_pairs_Å": {"Ba–Zr": 3.69, "Ba–Y": 3.7}, "lowest_mixture_of_other_formulas": [{"formula": "BaZrO3", "space_group": "Pm-3m", "share_of_atoms": 0.667, "formation_energy_eV_per_atom": -3.596, "structure_is_from": "the Materials Project"}, {"formula": "BaY2O4", "space_group": "Pnma", "share_of_atoms": 0.233, "formation_energy_eV_per_atom": -3.585, "structure_is_from": "the Materials Project"}, {"formula": "BaO2", "space_group": "I4/mmm", "share_of_atoms": 0.1, "formation_energy_eV_per_atom": -2.087, "structure_is_from": "the Materials Project"}], "energy_above_that_mixture_meV_per_atom": 60}, "notes_on_the_results": {"notes": ["Through its 12 O, Ba1 shares faces with 6 Ba, 2 Y and 6 Zr, and corners with 12 Ba. Through its 12 O, Ba2 shares faces with 6 Ba, 3 Y and 5 Zr, and corners with 12 Ba. Through its 6 O, Y shares faces with 8 Ba, and corners with 6 Zr. Through its 6 O, Zr shares faces with 8 Ba, and corners with 3 Y and 3 Zr (Zr–O–Zr 180°).", "The magnetic order is undecided, since the lowest states are too close to rank with confidence.", "Its Fermi level lies about 0.2 eV below a gap of about 4.2 eV, with 1 hole between them for every 15 atoms. The crystal's carriers and moments are those of holes in its anions' p bands. A functional without exact exchange spreads such holes too far, and so can a hybrid on the same symmetric structure. A real crystal would probably trap them, on single anions or in bonds between two, and not be a magnetic metal."]}, "run_times": {"relaxation_and_ground_state": ["The learned potential PET-MAD, first guess at the structure, which DFT may not use (15 atoms): 11 s on 4 vCPUs (Intel Xeon).", "r²SCAN single point, 4 runs (15 atoms): from 10 s (144 k-points, light settings) to 30 s (144 k-points, spin-polarised, light settings) on 4 vCPUs (AMD EPYC), summing to 68 s.", "r²SCAN single point, 6 runs: from 7 s (15 atoms, 448 k-points) to 28 s (30 atoms, 72 k-points, spin-polarised, light settings) on 16 vCPUs (AMD EPYC), summing to 99 s.", "r²SCAN relaxation (15 atoms, 144 k-points, spin-polarised, 5 steps): 15 s on 16 vCPUs (AMD EPYC).", "r²SCAN single point with band energies, 2 runs (15 atoms, 448 k-points, spin-polarised): 18 s (bands at 18 k-points) and 21 s (bands at 117 k-points) on 16 vCPUs (AMD EPYC).", "Together these used 46 vCPU-minutes."]}}